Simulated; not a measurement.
{"formula": "Rb2K3WO6", "space_group": "C2/m", "property": "relaxed structure and formation energy", "method": {"name": "r²SCAN", "program": "dft", "known_error": "On oxides and halides in our tests, it missed measured formation enthalpies by 0.07 eV per atom and volumes by 1% on average. Its competing phases and elements may have used any of our builds. Put on one zero, their energies agreed within 0.13 meV per atom in nine of ten, but about one magnetic run in fifty ended in another state."}, "notes": ["A learned potential took the relaxation's first steps, and DFT finished it. No distortion of lower symmetry was looked for, except any that an order of spins or orbitals brings, so the crystal may be unstable against one.", "The values with spin–orbit coupling rest on a further run, with no atom moved and the spins started along c. All the others leave it out.", "The hull is built from a list of measured and predicted phases of these elements, in the same method. Most of those were relaxed by a learned potential and then loosely by DFT, which in a few left the potential's cell as it was.", "In our tests the cohesive energies of 22 transition metals missed by 0.4 eV per atom on average, and a compound carries its elements' errors in proportion.", "The states at the Fermi level are averaged over about 0.1 eV.", "A label such as K1 counts that element's sites, in the structure's order.", "The formation energy is relative to bcc Rb, bcc K, bcc W and O₂ molecules.", "Our list of phases has no other structure of this formula, so none was compared.", "Without a U, r²SCAN can turn an insulating oxide or halide with moments into a metal.", "r²SCAN can give a metal moments that are too large, or that the real one lacks, and can choose the wrong order."], "caution": "Some of these results are doubtful; see the notes after them.", "structure": {"cell": {"a": 6.633, "b": 11.401, "c": 6.23, "beta": 111.85}, "sites": [["Rb", "4g", 0, 0.1672, 0], ["K", "2c", 0, 0, 0.5], ["K", "4h", 0, 0.3378, 0.5], ["W", "2b", 0, 0.5, 0], ["O", "4i", 0.3256, 0, 0.1888], ["O", "8j", 0.1848, 0.3802, 0.1985]], "relaxed_in": "r²SCAN", "before_relaxation": {"source": "a calculated one from the Alexandria database", "space_group": "C2/m", "cell": {"a": 6.734, "b": 11.628, "c": 6.382, "beta": 111.69}, "sites": [["Rb", "4g", 0, 0.1677, 0], ["K", "2c", 0, 0, 0.5], ["K", "4h", 0, 0.3435, 0.5], ["W", "2b", 0, 0.5, 0], ["O", "4i", 0.3226, 0, 0.1855], ["O", "8j", 0.1845, 0.3803, 0.1987]]}}, "values": {"formation_energy_eV_per_atom": -1.839, "energy_above_hull_meV_per_atom": 111, "cohesive_energy_eV_per_atom": 4.26, "band_gap_eV": 0.0, "states_at_fermi_level_per_eV_per_atom": 0.76, "unenhanced_sommerfeld_coefficient_mJ_per_K2_per_mol_of_atoms": 1.78, "density_g_per_cm3": 4.31, "volume_Å3_per_atom": 18.22, "magnetic_order": "ferromagnetic", "kind_of_order_is_decided_in_this_method": false, "net_moment_μB_per_formula_unit": 1.0, "formation_energy_with_spin_orbit_eV_per_atom": -1.835, "band_gap_with_spin_orbit_eV": 0.0, "states_at_fermi_level_with_spin_orbit_per_eV_per_atom": 0.76, "dimensions_of_bonding": 3, "is_polar": false, "nearest_neighbours_Å": {"W–O": 1.93, "K–O": 2.62, "Rb–O": 2.79}, "neighbours": {"Rb": "6 O (4 at 2.79 and 2 at 2.85 Å)", "K1": "6 O (4 at 2.62 and 2 at 3.40 Å) [2 more O at 4.02 Å]", "K2": "6 O (2 at 2.62, 2 at 2.64 and 2 at 3.34 Å)", "W": "6 O (2 at 1.93 and 4 at 1.94 Å) [WO₆ octahedron]", "O1": "1 W at 1.93 Å, 3 K (2 at 2.62 and 1 at 3.40 Å) and 2 Rb at 2.79 Å", "O2": "1 W at 1.94 Å, 3 K (1 at 2.62, 1 at 2.64 and 1 at 3.34 Å) and 2 Rb at 2.79 and 2.85 Å"}, "shortest_distances_of_other_pairs_Å": {"K–W": 3.61, "Rb–K": 3.61, "K–K": 3.7, "Rb–W": 3.79, "Rb–Rb": 3.81}, "lowest_mixture_of_other_formulas": [{"formula": "K4WO5", "space_group": "P-1", "share_of_atoms": 0.625, "formation_energy_eV_per_atom": -2.127, "structure_is_from": "the Materials Project"}, {"formula": "Rb4WO5", "space_group": "P-1", "share_of_atoms": 0.208, "formation_energy_eV_per_atom": -2.081, "structure_is_from": "the Materials Project"}, {"formula": "Rb2O2", "space_group": "Immm", "share_of_atoms": 0.167, "formation_energy_eV_per_atom": -1.125, "structure_is_from": "the Materials Project"}], "energy_above_that_mixture_meV_per_atom": 111}, "notes_on_the_results": {"notes": ["The magnetic order is undecided, since the lowest states are too close to rank with confidence.", "Its Fermi level lies about 0.1 eV below a gap of about 3.6 eV, with 1 hole between them for every 12 atoms."]}, "run_times": {"relaxation_and_ground_state": ["The learned potential PET-MAD, first guess at the structure, which DFT may not use (12 atoms): 11 s on 4 vCPUs (AMD EPYC).", "r²SCAN single point, 11 runs (12 atoms): from 12 s (100 k-points, light settings) to 46 s (100 k-points, spin-polarised, light settings) on 4 vCPUs (Intel Xeon), summing to 5.8 min.", "r²SCAN single point, 23 runs (spin-polarised): from 9 s (24 atoms, 50 k-points, light settings) to 87 s (24 atoms, 256 k-points) on 16 vCPUs, summing to 11 min.", "r²SCAN relaxation, 3 runs (spin-polarised): from 23 s (12 atoms, 192 k-points, 6 steps) to 3.4 min (24 atoms, 256 k-points, 5 steps) on 16 vCPUs (Intel Xeon), summing to 4.4 min.", "r²SCAN single point with band energies, 2 runs (12 atoms, 8×8×8 k-mesh, spin-polarised): 39 s (bands at 23 k-points) and 67 s (bands at 306 k-points) on 16 vCPUs (Intel Xeon).", "r²SCAN single point with density of states (12 atoms, 100 k-points, 800-point k-mesh for the density of states, spin-polarised): 25 s on 16 vCPUs (Intel Xeon).", "r²SCAN+SOC single point with density of states (12 atoms, 100 k-points, 800-point k-mesh for the density of states): 91 s on 16 vCPUs (Intel Xeon).", "Together these used 5.6 vCPU-hours."]}}